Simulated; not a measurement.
{"title": "A matched pair for the selective deposition of Ru: Ru(tmm)(CO)₃, with aniline as the inhibitor, on Ru(0001) and on Ta₂O₅", "precursor": "Ru(tmm)(CO)₃ [tricarbonyl(trimethylenemethane)ruthenium]", "inhibitor": "aniline", "co-reactant": "H₂ [hydrogen]", "series": ["Selective deposition: Ru(tmm)(CO)₃ [tricarbonyl(trimethylenemethane)ruthenium], after each inhibitor, on two surfaces. The first is bare Ru(0001), and the second is amorphous Ta₂O₅ with 4.7 OH per nm²", "Selective deposition: Ru(tmm)(CO)₃ [tricarbonyl(trimethylenemethane)ruthenium], after aniline, on two surfaces. The first is bare Ru(0001), and the second is each member in turn"], "method": "Plane-wave PAW DFT, on periodic slabs. Learned potentials quenched any glass and proposed the poses and paths, and r²SCAN+rVV10 refined the lowest, so it gives the structures, bond lengths and charges. The other functionals' energies are single points on those structures, with hybrids only where the slab has a gap. A lower pose or path may exist, and only a few sorts of first reaction were searched. On a layer those were up to three sorts at what is left of the surface, and one attack on the inhibitor.", "known_errors": "Such calculations failed our test of whether they predict a measured selectivity. A kinetic rule, which we fixed beforehand, turned their energies into a call of growth on one surface, on the other, or with no selectivity. It was right for 22 of 50 published cases (44%), where always saying “no selectivity” is right for 25. Of the 25 selective cases it got 6 and had 3 backwards, and it called 9 of the other 25 selective. Where all the functionals agreed it was right for 19 of 38. On 24 further cases it got 11, as does that same guess. This tests the slabs, the energies and that rule together, and says nothing of any one energy's accuracy. The simpler comparisons of rates that are given here weren't tested themselves, and neither they nor the methods' agreement should be read as a forecast of whether or where a film grows. Each surface is one small, ideal patch, which is taken to stay as it is. A rate is that of the most reactive site that was found, however scarce, so a face with few such sites can seem as reactive as one with many. Steps, grain boundaries, dirt, later reactions, the precursor's decomposition in the gas and the growth of nuclei are left out, so a ratio of first steps' rates isn't a film's selectivity. This method's transition states missed our check against measurements: r²SCAN+rVV10 put 18 of 19, mostly of small molecules on silicon and metals, lower against the gas than experiments do, and was off by 0.38 eV on average (76% of their mean size, or 3.7 decades in a rate at 250 °C), and rev-vdW-DF2 by 0.30 eV (59%). A second check judged r²SCAN+rVV10's mean errors by pass marks that we fixed beforehand. Its measurements are mostly of small molecules, and its desorptions mostly of weakly bound ones, near 200 K. The 55 free-energy barriers to desorption from metals were 22% off, mostly too high, which passes, but is no better than guessing one value for all (rev-vdW-DF2 was 30% off, mostly too low, and misses). Without Au and Ag r²SCAN+rVV10's error is 32%, which would miss. The 31 on bare oxides and graphite were 18% off, which passes (rev-vdW-DF2 was 29% off, and misses). The 20 prefactors of desorption were 1.5 decades off, mostly too high, which only just passes, but is no better than guessing one value for all. The 16 free-energy barriers to a first reaction on metals were 26% off, mostly too low, which misses (rev-vdW-DF2 was 26% off, mostly too low, and misses). The 14 free-energy barriers to a layer's decomposition on metals were 51% off, mostly too high, which misses, and is no better than guessing one value for all (rev-vdW-DF2 was 50% off, and misses). The worst was four times too high, in a perfect layer that left its fragments no free site, and 3 more layers gave no value. The 10 chances that a precursor reacts at a collision were 4.2 decades off, too high in 8, which misses, and is no better than guessing one value for all (rev-vdW-DF2 was 4.0 decades off, too high in 8, and misses). About half of those references are our estimates from the dose that saturates a face, whereas the calculation is for its best site. The 12 chances that H₂ or CH₄ reacts at a collision with a metal were 1.6 decades off, too high in 12, which passes (rev-vdW-DF2 was 1.0 decades off, too high in 10, and passes). The 43 full layers' densities were 27% off, which misses. On metals the outcome was right for 42 of 43 molecules that react on heating, and 18 of 27 that leave whole, which misses. Another 5 of its slowest cases hadn't ended. No rate was checked for a precursor of Mo, Ru or Hf, on a native oxide, or for any precursor on a layer. The Ta₂O₅ slab isn't in its lowest form. The values here count from the slab as it was prepared, unless they say otherwise.", "definitions": "Energies are electronic ones, in eV, with no zero-point term. A binding energy, a top and a reaction energy count from the surface and the molecule apart, and are negative where they lie lower. A reaction's top is its highest saddle, or what stands in for one, and its products may lie higher still. Its barrier is that top above the whole molecule's bound state, as it's given. No barrier was searched between that state and the gas or a path's start, so the desorption barrier is taken as the binding's size. A reaction's values are those of the site where its path was followed, and its product may lie lower at another. A table of the fastest reaction's rates takes each method's own fastest at each temperature. But on a layer each reaction's way in from the gas was followed too, and gives the top where it's the harder step. A layer's loss counts from the intact layer, with any co-reactant apart. It's that of one of the better-held molecules, so a weaker one may go sooner, and the last ones later. A method that has no value for it is given r²SCAN+rVV10's in the fates. Those and the uptakes are a freshly dosed layer's, before any co-reactant. A star marks what is bound to the surface, and ·H a molecule or ligand that has taken up a hydrogen.", "rates": {"about": "Rates are by transition-state theory, from each named method's energies on r²SCAN+rVV10's structures, with a value for each temperature. The spread is the range of the methods' logarithms. rev-vdW-DF2 and optB88-vdW are close kin, so their agreement shows little. Gases are ideal, with their translation, rigid rotation, symmetry number and spin. Calculated vibrations are r²SCAN+rVV10's harmonic ones, of the whole molecule and of the surface's light atoms that it engages. A small imaginary one counts as real, and any under 50 cm⁻¹ is raised to that. Estimated vibrations come from a rule of ours, which turns a gas's rigid motions into soft vibrations and is fitted to calculated ones, so their prefactors are only typical ones. On 919 calculated states, most of them outside that fit, it misses the free energy's thermal part by 12% on average (about 13-fold in a rate at 280 °C), and by far more with bulky ligands, so it's shifted to match a like calculated state where there is one. For a bulky precursor that is bonded or reacting on an insulator's layer, that shift instead comes from fits of ours to how tightly its structure is held, made on about 4,000 calculated states. With each face left out in turn, they miss those states' thermal part by 5% on average (about threefold in a rate at 250 °C). They're less sure in the most crowded states, and at a top that is no saddle. On a conductor's layer the same fits are used, and are less sure, since they were made on insulators. They're corrected there by half of their mean miss on the clean face, for that precursor or else for others. Every site is taken to cover 0.2 nm², to match the calculated one, to ignore its neighbours and to trap each molecule that strikes it while it's empty. Desorption follows from that by detailed balance. “At once” marks a constant over kT/h, about 10¹³ s⁻¹, where this theory fails and no spread is given. A reaction's rate is how fast an unreacted site is converted for good, if that were its only reaction. A product can fall back until its by-product leaves, or until a further step uses it up, which is assumed to take a second. Only the time that a site spends unreacted is counted, so a rate can exceed that step's. A layer's group that leaves as a molecule counts as lost only once it's in the gas. An H atom that splits off an arriving molecule on a metal is assumed not to return. The rate includes the wait for a molecule, so it can't exceed the collisions, and methods that all reach that limit may still differ on the barrier. Tunnelling, other conformers and a weakly bound molecule's free gliding are left out, so the spread isn't the whole error. These are single steps on an ideal face, and not rates of growth.", "celsius": [150, 250, 350], "pressures_Pa": {"precursor": 10, "inhibitor": 100, "co-reactant": 100}}, "surfaces": {"Ru(0001)": {"is": "bare Ru(0001)", "work_function_eV": {"r²SCAN+rVV10": 5.15}}, "Ta₂O₅": {"is": "amorphous Ta₂O₅ with 4.7 OH per nm²", "note": "This is one patch of 1.3 nm² of one glass, whose sites differ from each other and from other patches'.", "slab's_band_edges_from_the_vacuum_eV": {"r²SCAN+rVV10": {"highest_filled": -6.63, "lowest_empty": -2.87}, "HSE06-D3(BJ)": {"highest_filled": -7.41, "lowest_empty": -2.54}}}}, "precursor_on_the_clean_surfaces": {"Ru(0001)": {"cell": "1.01 nm², 64 atoms before the gas, 3×3 k-points and 540 eV", "doubts": ["Some of these results are doubtful; see the notes after them."], "whole_molecule": {"held_by": "10 bonds between its C and the face's Ru, 3 bonds between its Ru and the face's Ru and 1 bond between its O and the face's Ru", "shortest_distances_Å": {"its C to the face's Ru": 2.0, "its Ru to the face's Ru": 2.66, "its O to the face's Ru": 2.19}, "its_most_stretched_bond": "Ru–C, by 61%", "bader_charge_of_the_bound_molecule_e": -1.39, "binding_energy_eV": {"r²SCAN+rVV10": -4.17, "rev-vdW-DF2": -3.54, "optB88-vdW": -3.2, "spread": "0.97 eV (23%)"}, "vibrations": "calculated", "desorption": {"log10_prefactor_per_second_at_250_C": 18.9, "log10_rate_constant_per_second": {"r²SCAN+rVV10": [-32.3, -22.5, -15.8], "rev-vdW-DF2": [-24.7, -16.3, -10.7], "optB88-vdW": [-20.7, -13.1, -8.0], "spread": [11.6, 9.4, 7.8]}}}, "fastest_reaction_by_r²SCAN+rVV10_at_250_C": {"equation": "Ru(tmm)(CO)₃ → C₇H₅O₃Ru* + H*, by C–H scission", "doubts": ["Its top is the highest structure on the lowest way through all that DFT's search calculated, and may be no true saddle.", "Some of these results are doubtful; see the notes after them."], "sort": "scission of one of its C–H bonds", "lengths_at_its_top_Å": {"C–H, parting": 1.57}, "bader_charge_of_the_gas's_atoms_at_its_end_e": -1.74, "barrier_eV": {"r²SCAN+rVV10": 0.26, "rev-vdW-DF2": 0.26, "optB88-vdW": 0.31, "spread": "0.05 eV (19%)"}, "top_eV": {"r²SCAN+rVV10": -3.91, "rev-vdW-DF2": -3.27, "optB88-vdW": -2.89, "spread": "1.02 eV (26%)"}, "reaction_energy_eV": {"r²SCAN+rVV10": -4.55, "rev-vdW-DF2": -3.88, "optB88-vdW": -3.49, "spread": "1.06 eV (23%)"}, "vibrations": "calculated", "log10_prefactor_per_second_at_250_C": 13.1, "notes_on_the_results": {"doubts": ["An approximate top stands in for its transition state, so its rate is rough."]}}, "log10_rate_of_the_fastest_reaction_per_site_per_second": {"r²SCAN+rVV10": [4.2, 4.2, 4.1], "rev-vdW-DF2": [4.2, 4.2, 4.1], "optB88-vdW": [4.2, 4.2, 4.1], "spread": [0.0, 0.0, 0.0]}, "other_reactions": [{"equation": "Ru(tmm)(CO)₃ → Ru(tmm)(CO)₂* + CO*", "doubts": ["Some of these results are doubtful; see the notes after them."], "r²SCAN+rVV10": {"reaction_energy_eV": -4.26}, "notes_on_the_results": {"doubts": ["At 250 °C its product mostly falls back.", "Its top has no imaginary vibration among the atoms that were moved, so it's very flat, or needs more of the face to move.", "Its reaction energy is that of a lower form of the product, to which no way was calculated."]}}], "notes_on_the_results": {"doubts": ["The bound molecule has a bond far longer than in the gas (Ru–C, by 61%), so it's only loosely called whole. Its binding, and the barriers that count from it, are those of a molecule that has already opened or partly come apart."]}}, "Ta₂O₅": {"cell": "1.27 nm², 102 atoms before the gas, 1×1 k-points and 540 eV", "whole_molecule": {"held_by": "1 hydrogen bond between its O and the face's H", "shortest_distances_Å": {"its O to the face's H": 2.14}, "bader_charge_of_the_bound_molecule_e": 0.0, "binding_energy_eV": {"r²SCAN+rVV10": -0.96, "rev-vdW-DF2": -0.75, "optB88-vdW": -1.06, "HSE06-D3(BJ)": -1.12, "ωB97M-V": -1.04, "spread": "0.37 eV (39%)"}, "vibrations": "calculated", "desorption": {"log10_prefactor_per_second_at_250_C": 17.5, "log10_rate_constant_per_second": {"r²SCAN+rVV10": [7.3, 9.3, 10.6], "rev-vdW-DF2": [9.9, 11.4, 12.4], "optB88-vdW": [6.1, 8.3, 9.8], "HSE06-D3(BJ)": [5.5, 7.8, 9.3], "ωB97M-V": [6.4, 8.5, 10.0], "spread": [4.4, 3.6, 3.1]}}}, "fastest_reaction_by_r²SCAN+rVV10_at_250_C": {"equation": "O–H* + Ru(tmm)(CO)₃ → O–Ru(CO)₃(tmm·H)*", "doubts": ["Some of these results are doubtful; see the notes after them."], "sort": "addition of the face's O–H to its tmm ligand and its Ru", "lengths_at_its_top_Å": {"O–H, parting": 1.45, "H–C, forming": 1.35, "Ru–O, forming": 3.2}, "bader_charge_of_the_gas's_atoms_at_its_end_e": 0.71, "barrier_eV": {"r²SCAN+rVV10": 1.22, "rev-vdW-DF2": 1.08, "optB88-vdW": 1.13, "HSE06-D3(BJ)": 1.25, "ωB97M-V": 1.28, "spread": "0.20 eV (16%)"}, "top_eV": {"r²SCAN+rVV10": 0.26, "rev-vdW-DF2": 0.33, "optB88-vdW": 0.06, "HSE06-D3(BJ)": 0.14, "ωB97M-V": 0.24, "spread": "0.27 eV (104%)"}, "reaction_energy_eV": {"r²SCAN+rVV10": -1.41, "rev-vdW-DF2": -1.19, "optB88-vdW": -1.57, "HSE06-D3(BJ)": -1.49, "ωB97M-V": -1.54, "spread": "0.38 eV (27%)"}, "vibrations": "calculated", "log10_prefactor_per_second_at_250_C": 12.9, "notes_on_the_results": {"doubts": ["A path with a saddle 0.24 eV lower was passed over, for its poorer product or its other stages.", "Its reaction energy is that of a lower form of the product, to which no way was calculated."]}}, "log10_rate_of_the_fastest_reaction_per_site_per_second": {"r²SCAN+rVV10": [-3.3, -2.8, -3.4], "rev-vdW-DF2": [-4.2, -3.8, -5.1], "optB88-vdW": [-1.0, -1.0, -2.0], "HSE06-D3(BJ)": [-1.9, -1.7, -2.7], "ωB97M-V": [-3.1, -2.6, -2.6], "spread": [3.2, 2.8, 3.1]}, "other_reactions": [{"equation": "Ru(tmm)(CO)₃ → Ru(tmm)(CO)₂* + CO", "r²SCAN+rVV10": {"reaction_energy_with_the_by_product_in_the_gas_eV": 0.4}}]}}, "inhibitor_on_the_clean_surfaces": {"Ru(0001)": {"cell": "1.01 nm², 64 atoms before the gas, 3×3 k-points and 510 eV", "whole_molecule": {"held_by": "3 bonds between its C and the face's Ru and 1 bond between its N and the face's Ru", "shortest_distances_Å": {"its C to the face's Ru": 2.15, "its N to the face's Ru": 2.21}, "its_most_stretched_bond": "C–C, by 4%", "bader_charge_of_the_bound_molecule_e": -0.29, "binding_energy_eV": {"r²SCAN+rVV10": -3.48, "rev-vdW-DF2": -3.03, "optB88-vdW": -2.75, "spread": "0.73 eV (21%)"}, "vibrations": "calculated", "desorption": {"log10_prefactor_per_second_at_250_C": 19.0, "log10_rate_constant_per_second": {"r²SCAN+rVV10": [-22.2, -14.3, -8.9], "rev-vdW-DF2": [-16.8, -10.0, -5.3], "optB88-vdW": [-13.5, -7.2, -3.0], "spread": [8.7, 7.1, 5.9]}}}, "fastest_reaction_by_r²SCAN+rVV10_at_250_C": {"equation": "aniline → NHPh* + H*, by N–H scission", "doubts": ["Some of these results are doubtful; see the notes after them."], "sort": "scission of its N–H bond", "lengths_at_its_top_Å": {"N–H, parting": 1.45}, "bader_charge_of_the_gas's_atoms_at_its_end_e": -1.01, "barrier_eV": {"r²SCAN+rVV10": 0.95, "rev-vdW-DF2": 0.91, "optB88-vdW": 0.94, "spread": "0.04 eV (4%)"}, "top_eV": {"r²SCAN+rVV10": -2.53, "rev-vdW-DF2": -2.12, "optB88-vdW": -1.8, "spread": "0.73 eV (29%)"}, "reaction_energy_eV": {"r²SCAN+rVV10": -3.47, "rev-vdW-DF2": -3.03, "optB88-vdW": -2.73, "spread": "0.74 eV (21%)"}, "vibrations": "calculated and estimated", "log10_prefactor_per_second_at_250_C": 13.3, "notes_on_the_results": {"doubts": ["By r²SCAN+rVV10 at 250 °C its H could return within a second, so its rate holds only if that H is carried off.", "Its reaction energy is that of a lower form of the product, to which no way was calculated."]}}, "log10_rate_of_the_fastest_reaction_per_site_per_second": {"r²SCAN+rVV10": [4.1, 5.3, 5.3], "rev-vdW-DF2": [4.6, 5.3, 5.3], "optB88-vdW": [4.2, 5.3, 5.3], "spread": [0.5, 0.0, 0.0]}, "other_reactions": [{"equation": "aniline → C₆H₆N* + H*, by C–H scission", "r²SCAN+rVV10": {"reaction_energy_eV": -3.14}}]}, "Ta₂O₅": {"cell": "1.27 nm², 102 atoms before the gas, 1×1 k-points and 540 eV", "whole_molecule": {"held_by": "1 bond between its N and the face's Ta and 1 hydrogen bond between its H and the face's O", "shortest_distances_Å": {"its N to the face's Ta": 2.4, "its H to the face's O": 2.25}, "its_most_stretched_bond": "N–C, by 3%", "bader_charge_of_the_bound_molecule_e": 0.12, "binding_energy_eV": {"r²SCAN+rVV10": -1.49, "rev-vdW-DF2": -1.35, "optB88-vdW": -1.59, "HSE06-D3(BJ)": -1.62, "ωB97M-V": -1.59, "spread": "0.27 eV (18%)"}, "vibrations": "calculated", "desorption": {"log10_prefactor_per_second_at_250_C": 18.0, "log10_rate_constant_per_second": {"r²SCAN+rVV10": [1.9, 5.0, 7.1], "rev-vdW-DF2": [3.5, 6.3, 8.2], "optB88-vdW": [0.7, 4.0, 6.3], "HSE06-D3(BJ)": [0.3, 3.7, 6.0], "ωB97M-V": [0.7, 4.0, 6.3], "spread": [3.2, 2.6, 2.2]}}}, "fastest_reaction_by_r²SCAN+rVV10_at_250_C": {"equation": "OH* + aniline → NHPh* + H₂O", "sort": "condensation of its N–H with the face's O–H group", "lengths_at_its_top_Å": {"N–H, parting": 1.4, "H–O, forming": 1.13, "Ta–N, forming": 2.2}, "barrier_eV": {"r²SCAN+rVV10": 1.36, "rev-vdW-DF2": 1.34, "optB88-vdW": 1.4, "HSE06-D3(BJ)": 1.45, "ωB97M-V": 1.51, "spread": "0.17 eV (12%)"}, "top_eV": {"r²SCAN+rVV10": -0.13, "rev-vdW-DF2": -0.02, "optB88-vdW": -0.18, "HSE06-D3(BJ)": -0.17, "ωB97M-V": -0.08, "spread": "0.16 eV (123%)"}, "desorption_barrier_of_the_by_product_eV": {"r²SCAN+rVV10": 0.76, "rev-vdW-DF2": 0.64, "optB88-vdW": 0.7, "HSE06-D3(BJ)": 0.61, "ωB97M-V": 0.68, "spread": "0.15 eV (20%)"}, "vibrations": "calculated", "log10_prefactor_per_second_at_250_C": 12.6}, "log10_rate_of_the_fastest_reaction_per_site_per_second": {"r²SCAN+rVV10": [-2.5, 0.4, 0.8], "rev-vdW-DF2": [-1.9, -0.1, 0.0], "optB88-vdW": [-2.7, 0.2, 1.3], "HSE06-D3(BJ)": [-3.2, -0.2, 1.1], "ωB97M-V": [-4.0, -0.8, 0.4], "spread": [2.1, 1.2, 1.3]}, "other_reactions": [{"equation": "aniline → NHPh* + H*, by N–H scission", "r²SCAN+rVV10": {"reaction_energy_eV": -0.54}, "notes_on_the_results": {"doubts": ["At 250 °C its product mostly falls back."]}}]}}, "inhibitor_layers": {"Ru(0001)": {"form": "a layer of C₆H₆N from aniline, held by N–Ru and C–Ru bonds (aniline → C₆H₆N* + ½ H₂)", "molecules_in_the_cell": 3, "molecules_per_nm2": 1.9, "height_Å": 2.6, "bonds_to_the_face": {"N–Ru": {"for_each_molecule": 1.0, "mean_Å": 2.14}, "C–Ru": {"for_each_molecule": 4.7, "mean_Å": 2.28}}, "share_of_the_face_hidden_from_above": 0.74, "widest_opening_from_above_Å": 3.6, "widest_opening_with_one_missing_Å": 6.8, "energy_of_adding_the_first_eV": {"r²SCAN+rVV10": -2.85, "rev-vdW-DF2": -2.47, "optB88-vdW": -2.26, "spread": "0.59 eV (21%)"}, "loss_by_H₂": {"equation": "C₆H₆N* + H₂ → aniline + H*", "doubts": ["Some of these results are doubtful; see the notes after them."], "top_eV": {"rev-vdW-DF2": -0.07, "optB88-vdW": 0.04}, "note": "In r²SCAN+rVV10 its top is crossed far faster than this, and the rate is set by the escape of what leaves.", "reaction_energy_with_the_by_product_adsorbed_eV": {"rev-vdW-DF2": -0.86, "optB88-vdW": -0.77}, "reaction_energy_with_the_by_product_in_the_gas_eV": {"r²SCAN+rVV10": 1.84, "rev-vdW-DF2": 1.58, "optB88-vdW": 1.45, "spread": "0.39 eV (21%)"}, "vibrations": "calculated", "log10_rate_per_molecule_per_second": {"r²SCAN+rVV10": [-14.5, -9.3, -6.3], "rev-vdW-DF2": [-10.7, -6.8, -4.2], "optB88-vdW": [-9.2, -5.6, -3.2], "spread": [5.3, 3.7, 3.1]}, "notes_on_the_results": {"doubts": ["The layer is crowded, in that its weakest molecule gains 0.5 eV less than a lone one in r²SCAN+rVV10. Any one molecule's loss can relieve that, so a fast loss may only thin the layer."]}}}, "Ta₂O₅": {"form": "a layer of C₆H₆N from aniline, held by N–Ta bonds, in place of some of the face's OH (aniline + OH* → C₆H₆N* + H₂O)", "molecules_in_the_cell": 5, "molecules_per_nm2": 3.9, "height_Å": 3.8, "bonds_to_the_face": {"N–Ta": {"for_each_molecule": 1.2, "mean_Å": 2.1}}, "hydrogen_bonds": {"its N–H to the face's O": {"for_each_molecule": 0.2, "mean_Å": 2.3}}, "share_of_the_face_hidden_from_above": 0.93, "widest_opening_from_above_Å": 1.3, "widest_opening_with_one_missing_Å": 3.0, "face's_protons_left_in_the_cell": {"O–H": 1}, "energy_of_adding_the_first_eV": {"r²SCAN+rVV10": 0.07, "rev-vdW-DF2": 0.13, "optB88-vdW": -0.04, "HSE06-D3(BJ)": -0.17, "ωB97M-V": -0.01, "spread": "0.30 eV"}, "loss_by_H₂": {"equation": "C₆H₆N* + H₂ → aniline + H*", "doubts": ["Some of these results are doubtful; see the notes after them."], "top_eV": {"r²SCAN+rVV10": 1.16, "rev-vdW-DF2": 1.19, "optB88-vdW": 1.25, "HSE06-D3(BJ)": 1.22, "ωB97M-V": 1.42, "spread": "0.26 eV (22%)"}, "reaction_energy_with_the_by_product_in_the_gas_eV": {"r²SCAN+rVV10": 1.53, "rev-vdW-DF2": 1.39, "optB88-vdW": 1.71, "HSE06-D3(BJ)": 1.57, "ωB97M-V": 1.7, "spread": "0.32 eV (21%)"}, "vibrations": "calculated", "log10_rate_per_molecule_per_second": {"r²SCAN+rVV10": [-11.1, -8.3, -6.4], "rev-vdW-DF2": [-11.4, -8.6, -6.6], "optB88-vdW": [-12.4, -9.2, -7.1], "HSE06-D3(BJ)": [-11.8, -8.9, -6.9], "ωB97M-V": [-14.2, -10.8, -8.5], "spread": [3.1, 2.5, 2.1]}, "notes_on_the_results": {"doubts": ["The layer is crowded, in that its weakest molecule gains 0.3 eV less than a lone one in r²SCAN+rVV10. Any one molecule's loss can relieve that, so a fast loss may only thin the layer."]}}, "notes_on_the_results": {"doubts": ["At 200 °C, with the inhibitor at 100 Pa and what it gives off at 0.1 Pa, this layer's free energy is about 0.3 eV a cell above that of a layer of 3 molecules, by r²SCAN+rVV10 and a lone molecule's thermal terms. So it would fill only with more of the inhibitor, or less of that gas."]}}}, "precursor_on_a_full_layer": {"Ru(0001)": {"cell": "1.57 nm², with 139 atoms in the slab and its layer, 2×2 k-points and a cutoff of 540 eV", "not_searched": ["No further reaction was searched, since in the learned potential the precursor reacts freely with the face itself."], "whole_molecule": {"held_by": "bonding of its C to the face's Ru, bonding of its Ru to the face's Ru, bonding of its O to the face's Ru and hydrogen bonding of its O to an inhibitor's H", "shortest_distances_Å": {"its C to the face's Ru": 1.94}, "height_of_its_Ru_above_the_undisturbed_layer's_highest_heavy_atom_Å": 0.1, "bader_charge_of_the_bound_molecule_e": -1.5, "binding_energy_eV": {"r²SCAN+rVV10": -3.82, "rev-vdW-DF2": -3.33, "optB88-vdW": -3.19, "spread": "0.63 eV (16%)"}, "vibrations": "estimated", "desorption": {"log10_prefactor_per_second_at_250_C": 20.4, "log10_rate_constant_per_second": {"r²SCAN+rVV10": [-24.7, -16.1, -10.2], "rev-vdW-DF2": [-18.9, -11.3, -6.3], "optB88-vdW": [-17.1, -9.9, -5.1], "spread": [7.6, 6.2, 5.1]}}}, "fastest_reaction_by_r²SCAN+rVV10_at_250_C": {"equation": "Ru(tmm)(CO)₃ → Ru(tmm)(CO)₂* + CO*", "doubts": ["Some of these results are doubtful; see the notes after them."], "sort": "scission of its Ru–CO bond", "lengths_at_its_top_Å": {"Ru–C, parting": 2.75}, "barrier_eV": {"r²SCAN+rVV10": 0.11, "rev-vdW-DF2": 0.12, "optB88-vdW": 0.13, "spread": "0.02 eV (18%)"}, "reaction_energy_eV": {"r²SCAN+rVV10": -4.05, "rev-vdW-DF2": -3.57, "optB88-vdW": -3.37, "spread": "0.68 eV (17%)"}, "vibrations": "estimated", "log10_prefactor_per_second_at_250_C": 12.9, "notes_on_the_results": {"doubts": ["By r²SCAN+rVV10 at 250 °C its product mostly falls back, so its rate rests on the assumed further step, and would be higher if that is quicker."]}}, "log10_rate_of_the_fastest_reaction_per_site_per_second": {"r²SCAN+rVV10": [2.9, 2.4, 2.0], "rev-vdW-DF2": [2.9, 2.4, 2.1], "optB88-vdW": [2.3, 1.9, 1.6], "spread": [0.6, 0.5, 0.5]}}, "Ta₂O₅": {"note": "These take the layer as given, though r²SCAN+rVV10 doesn't show it to stay at 150 °C.", "cell": "1.27 nm², with 157 atoms in the slab and its layer, 1×1 k-points and a cutoff of 540 eV", "not_searched": ["The layer leaves no site for addition of the face's O–H to its tmm ligand and its Ru."], "whole_molecule": {"held_by": "no bond or hydrogen bond, going by distances", "shortest_distances_Å": {"its C to an inhibitor's H": 2.69}, "height_of_its_Ru_above_the_undisturbed_layer's_highest_heavy_atom_Å": 0.5, "bader_charge_of_the_bound_molecule_e": -0.04, "binding_energy_eV": {"r²SCAN+rVV10": -0.57, "rev-vdW-DF2": -0.46, "optB88-vdW": -0.74, "HSE06-D3(BJ)": -0.56, "ωB97M-V": -0.63, "spread": "0.28 eV (49%)"}, "vibrations": "estimated", "desorption": {"log10_rate_constant_per_second": {"r²SCAN+rVV10": [12.1, "at once", "at once"], "rev-vdW-DF2": ["at once", "at once", "at once"], "optB88-vdW": [10.1, 11.5, 12.5], "HSE06-D3(BJ)": [12.2, "at once", "at once"], "ωB97M-V": [11.4, 12.6, "at once"]}}}, "fastest_reaction_by_r²SCAN+rVV10_at_250_C": {"equation": "[C₆H₆N]* + Ru(tmm)(CO)₃ → [C₆H₆N]Ru(tmm)(CO)₂* + CO, where the inhibitor's group is in square brackets", "doubts": ["Its by-product was started where a simple model of dispersion holds it well, so it may bind more strongly elsewhere on the surface."], "sort": "an attack at a lone pair of the inhibitor's N", "lengths_at_its_top_Å": {"Ru–C, parting": 3.23, "Ru–N, forming": 2.2}, "barrier_eV": {"r²SCAN+rVV10": 2.47, "rev-vdW-DF2": 2.6, "optB88-vdW": 2.44, "HSE06-D3(BJ)": 2.5, "ωB97M-V": 2.08, "spread": "0.52 eV (21%)"}, "reaction_energy_with_the_by_product_in_the_gas_eV": {"r²SCAN+rVV10": 1.92, "rev-vdW-DF2": 2.09, "optB88-vdW": 1.77, "HSE06-D3(BJ)": 1.93, "ωB97M-V": 1.43, "spread": "0.66 eV (34%)"}, "desorption_barrier_of_the_by_product_eV": {"r²SCAN+rVV10": 0.16, "rev-vdW-DF2": 0.15, "optB88-vdW": 0.22, "HSE06-D3(BJ)": 0.18, "ωB97M-V": 0.17, "spread": "0.07 eV (44%)"}, "vibrations": "estimated", "log10_prefactor_per_second_at_250_C": 11.5}, "log10_rate_of_the_fastest_reaction_per_site_per_second": {"r²SCAN+rVV10": [-25.6, -21.1, -18.0], "rev-vdW-DF2": [-28.4, -23.4, -19.9], "optB88-vdW": [-23.2, -19.2, -16.4], "HSE06-D3(BJ)": [-26.0, -21.5, -18.3], "ωB97M-V": [-20.1, -16.7, -14.4], "spread": [8.3, 6.7, 5.5]}}}, "precursor_on_a_layer_with_one_molecule_missing": {"Ru(0001)": {"cell": "1.57 nm², with 126 atoms in the slab and its layer, 2×2 k-points and a cutoff of 540 eV", "not_searched": ["No further reaction was searched, since in the learned potential the precursor reacts freely with the face itself."], "whole_molecule": {"held_by": "bonding of its C to the face's Ru, bonding of its Ru to the face's Ru and bonding of its O to the face's Ru", "shortest_distances_Å": {"its C to the face's Ru": 1.94}, "height_of_its_Ru_above_the_undisturbed_layer's_highest_heavy_atom_Å": 0.1, "bader_charge_of_the_bound_molecule_e": -1.24, "binding_energy_eV": {"r²SCAN+rVV10": -4.12, "rev-vdW-DF2": -3.48, "optB88-vdW": -3.31, "spread": "0.81 eV (20%)"}, "vibrations": "estimated", "desorption": {"log10_prefactor_per_second_at_250_C": 18.9, "log10_rate_constant_per_second": {"r²SCAN+rVV10": [-30.0, -20.6, -14.3], "rev-vdW-DF2": [-22.3, -14.4, -9.1], "optB88-vdW": [-20.3, -12.8, -7.7], "spread": [9.7, 7.8, 6.6]}}}, "fastest_reaction_by_r²SCAN+rVV10_at_250_C": {"equation": "Ru(tmm)(CO)₃ → Ru(tmm)(CO)₂* + CO*", "doubts": ["Some of these results are doubtful; see the notes after them."], "sort": "scission of its Ru–CO bond", "lengths_at_its_top_Å": {"Ru–C, parting": 2.36}, "barrier_eV": {"r²SCAN+rVV10": 0.18, "rev-vdW-DF2": 0.15, "optB88-vdW": 0.12, "spread": "0.06 eV (33%)"}, "top_eV": {"r²SCAN+rVV10": -3.94, "rev-vdW-DF2": -3.33, "optB88-vdW": -3.19, "spread": "0.75 eV (19%)"}, "vibrations": "estimated", "log10_prefactor_per_second_at_250_C": 12.9, "notes_on_the_results": {"doubts": ["By r²SCAN+rVV10 at 250 °C its product mostly falls back, so its rate rests on the assumed further step, and would be higher if that is quicker, as when its parts move apart on the metal or one of them desorbs."]}}, "log10_rate_of_the_fastest_reaction_per_site_per_second": {"r²SCAN+rVV10": [0.5, 0.4, 0.4], "rev-vdW-DF2": [1.3, 1.1, 1.0], "optB88-vdW": [1.1, 0.9, 0.8], "spread": [0.8, 0.7, 0.6]}}, "Ta₂O₅": {"note": "These take the layer as given, though r²SCAN+rVV10 doesn't show it to stay at 150 °C.", "cell": "1.27 nm², with 146 atoms in the slab and its layer, 1×1 k-points and a cutoff of 540 eV", "whole_molecule": {"held_by": "no bond or hydrogen bond, going by distances", "shortest_distances_Å": {"its H to the face's O": 2.36}, "height_of_its_Ru_above_the_undisturbed_layer's_highest_heavy_atom_Å": 1.3, "bader_charge_of_the_bound_molecule_e": -0.02, "binding_energy_eV": {"r²SCAN+rVV10": -0.63, "rev-vdW-DF2": -0.5, "optB88-vdW": -0.77, "HSE06-D3(BJ)": -0.65, "ωB97M-V": -0.72, "spread": "0.27 eV (43%)"}, "vibrations": "estimated", "desorption": {"log10_prefactor_per_second_at_250_C": 17.6, "log10_rate_constant_per_second": {"r²SCAN+rVV10": [11.3, 12.5, "at once"], "rev-vdW-DF2": [12.9, "at once", "at once"], "optB88-vdW": [9.7, 11.2, 12.2], "HSE06-D3(BJ)": [11.1, 12.4, "at once"], "ωB97M-V": [10.3, 11.7, 12.6], "spread": [3.2, null, null]}}}, "fastest_reaction_by_r²SCAN+rVV10_at_250_C": {"equation": "O–H* + Ru(tmm)(CO)₃ → O–Ru(CO)₃(tmm·H)*", "doubts": ["Some of these results are doubtful; see the notes after them."], "sort": "addition of the face's O–H to its tmm ligand and its Ru", "lengths_at_its_top_Å": {"O–H, parting": 1.5, "H–C, forming": 1.28, "Ru–O, forming": 3.03}, "barrier_eV": {"r²SCAN+rVV10": 1.24, "rev-vdW-DF2": 1.2, "optB88-vdW": 1.2, "HSE06-D3(BJ)": 1.29, "ωB97M-V": 1.3, "spread": "0.10 eV (8%)"}, "top_eV": {"r²SCAN+rVV10": 0.61, "rev-vdW-DF2": 0.69, "optB88-vdW": 0.42, "HSE06-D3(BJ)": 0.64, "ωB97M-V": 0.58, "spread": "0.27 eV (44%)"}, "vibrations": "calculated and estimated", "log10_prefactor_per_second_at_250_C": 12.3, "notes_on_the_results": {"doubts": ["By r²SCAN+rVV10 at 250 °C its product mostly falls back, so its rate rests on the assumed further step, and would be higher if that is quicker.", "Other bonds changed too, or an inhibitor was pushed up, and the energies include that."]}}, "log10_rate_of_the_fastest_reaction_per_site_per_second": {"r²SCAN+rVV10": [-8.7, -9.3, -10.1], "rev-vdW-DF2": [-11.5, -12.1, -12.4], "optB88-vdW": [-6.8, -8.1, -9.1], "HSE06-D3(BJ)": [-9.1, -9.7, -10.4], "ωB97M-V": [-8.2, -7.5, -8.5], "spread": [4.7, 4.6, 3.9]}, "other_reactions": [{"equation": "Ru(tmm)(CO)₃ → Ru(tmm)(CO)₂* + CO", "r²SCAN+rVV10": {"reaction_energy_with_the_by_product_in_the_gas_eV": 1.16}}]}}, "comparison": {"about": "These are calculated steps on ideal slabs, and no forecast of whether or where a film grows, even where the methods agree. A rule that we built on such steps called 22 of 50 published cases of selective deposition rightly (44%), where always saying “no selectivity” gets 25. What follows comes from the same states as the rates above. The precursor's uptake is how often an empty site gains it for at least a second. Where the bound molecule stays that long, every collision is assumed to count, less any that a calculated saddle before that state turns back. Otherwise it's the collisions times the chance of its likeliest reaction that leaves its central atom there. It has a range where a product can fall back or carry that atom off, or where the whole molecule, if it ignored its neighbours, would fill most sites but leaves within a second, as the further step that uses that state up takes a second or no time. Where r²SCAN+rVV10 has a by-product leave within that second, its calculated exit is the further step, and gives no range. By our own criterion the inhibitor stays where a lone molecule takes the layer's form within 100 s at 100 Pa, and then can't return to the gas within a second. A form that loses an H to a metal, or an acidic one to a bare metallic nitride's N or a metal's adsorbed O (whose hop to the metal is assumed), stays instead unless it's over 0.2 eV uphill in free energy, with that H adsorbed or gone as H₂ at 0.1 Pa, and always where we lack the H's energy. The layer is then taken to be complete, unless heat removes one of its molecules, or takes one over the top of a scission on a metal (other than a β hydrogen's), within a second, which may only thin it, and the precursor then has no rate. Nor has it where a form that wouldn't last crosses such a top, or loses one of two fragments other than H, sooner than it returns to the gas. Otherwise, where no form stays the surface is taken to be clean, though a few molecules may still break there, and where only another form does, whose layer wasn't calculated, the precursor has no rate. A layer is full by our own cut-off on what a further molecule gains, and a missing molecule's site is as it was before the inhibitor came. Further bonds, cross-links and reactions of a molecule's leftover ligands are left out, and only a few sorts of loss were searched. A form that has given off a by-product is assumed not to return, though on a hydroxylated oxide it might, by taking a neighbouring OH's proton.", "the_inhibitor's_fate": {"Ru(0001)": {"note": "These leave out its decomposition, which has no calculated rate.", "r²SCAN+rVV10": ["stays unless it decomposes", "stays unless it decomposes", "stays unless it decomposes"], "rev-vdW-DF2": ["stays unless it decomposes", "stays unless it decomposes", "stays unless it decomposes"], "optB88-vdW": ["stays unless it decomposes", "stays unless it decomposes", "stays unless it decomposes"]}, "Ta₂O₅": {"note": "These leave out its decomposition, which has no calculated rate.", "r²SCAN+rVV10": ["reacts too slowly to stay", "stays but may not fill its layer", "stays but may not fill its layer"], "rev-vdW-DF2": ["stays but may not fill its layer", "stays but may not fill its layer", "stays"], "optB88-vdW": ["reacts too slowly to stay", "stays", "stays"], "HSE06-D3(BJ)": ["reacts too slowly to stay", "stays", "stays"], "ωB97M-V": ["reacts too slowly to stay", "stays", "stays"]}}, "log10_of_the_precursor's_uptake_on_Ru(0001)_over_that_on_Ta₂O₅": {"without the inhibitor": {"r²SCAN+rVV10": [7.5, 7.0, 7.5], "rev-vdW-DF2": [8.4, 8.0, "7.2 to 9.3"], "optB88-vdW": [5.2, 5.1, "5.0 to 6.2"], "spread": [3.2, 2.9, 3.1]}}, "at_250_C": {"the inhibitor": "By r²SCAN+rVV10, on Ru(0001) the inhibitor stays unless it decomposes, and on Ta₂O₅ it stays but may not fill its layer. On Ru(0001) one more molecule would still lower the free energy, by about 0.2 eV, so a real layer may be denser, and may block better. On Ru(0001) no rate is given for the layer's loss by heat. On Ta₂O₅ the full layer's free energy is about 0.3 eV a cell above that of 3 of its 5 molecules, with its by-product at 0.1 Pa, so it may not fill. On Ta₂O₅ no rate is given for the layer's loss by heat. The film's own surface is like Ru(0001), so in this model further doses of the inhibitor would fare on the film as they do there.", "without the inhibitor": "By r²SCAN+rVV10, on Ru(0001) the precursor binds by 4.2 eV and stays, and is assumed to be taken up at every collision, which is an upper limit, as any barrier on its way in is left out. On Ru(0001) its bound state already has a bond far longer than in the gas, and so is partly reacted. On Ta₂O₅ the precursor is taken up by reacting (O–H* + Ru(tmm)(CO)₃ → O–Ru(CO)₃(tmm·H)*), at about 10^-3 s⁻¹. On Ta₂O₅ that reaction may have an easier way than the one that is given, so the rate may be too low. Its calculated uptake is at least tenfold faster on Ru(0001) by all 3 methods."}}, "run_times": {"about": "Measured hours of all the calculations that this pair draws on, most of which other records share. A card is a GPU.", "programs": ["dft", "dft", "PET-MAD-S 1.6.0", "simple-dftd3 1.7"], "r²SCAN+rVV10": {"core_hours": 1297.37}, "rev-vdW-DF2": {"core_hours": 159.17}, "optB88-vdW": {"core_hours": 169.42}, "HSE06-D3(BJ)": {"core_hours": 11.44, "card_hours": 0.3}, "ωB97M-V": {"core_hours": 161.2, "card_hours": 0.53}, "searches, and other runs": {"core_hours": 535.6, "card_hours": 0.33}}}